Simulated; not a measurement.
{"formula": "FeMoCl6", "space_group": "P-31c", "property": "band gap", "method": {"name": "HSE06, without phonons or spin–orbit coupling", "program": "dft", "known_error": "In our tests on 44 magnetic insulators of 3d metals, HSE06 missed the measured gap, mostly an edge of absorption, by 0.7 eV on average, and was usually too wide."}, "notes": ["An atomic sphere holds only a third to three quarters of a 4d or 5d ion's spin.", "The remaining notes are on the crystal's structure and ground state.", "r²SCAN+U+rVV10 can choose the wrong magnetic order, or give one to a crystal that really has none."], "caution": "The crystal's structure or ground state is in some doubt; see the notes after the results.", "structure": {"cell": {"a": 6.159, "c": 11.587}, "sites": [["Fe", "2a", 0, 0, 0.25], ["Mo", "2c", "1/3", "2/3", 0.25], ["Cl", "12i", 0.0123, 0.3251, 0.1314]], "relaxed_in": "r²SCAN+U+rVV10 (U = 2.5 eV on Fe and 2.7 eV on Mo)", "starting_structure": "a calculated one from the Open Quantum Materials Database"}, "values": {"band_gap_eV": 1.84, "gap_type": "indirect", "valence_top_at": "M", "conduction_bottom_at": "Γ", "least_direct_gap_eV": 1.88, "least_direct_gap_at": "M", "sizes_of_the_largest_moments_within_atomic_spheres_μB": {"Fe": 4.08, "Mo": 2.06}}, "ground_state": {"method": "r²SCAN+U+rVV10", "program": "dft", "energy_above_hull_meV_per_atom": 0, "band_gap_eV": 1.79, "magnetic_order": "antiferromagnetic", "kind_of_order_is_decided_in_this_method": false}, "notes_on_the_results": {"notes": ["The remaining notes are on the crystal's structure and ground state.", "The magnetic order is undecided, since the lowest states are too close to rank with confidence.", "The gap depends on the order: in r²SCAN+U+rVV10 and on the same k-points, another state, with a net moment of 2.0 μB per formula unit, has a gap that is 0.12 eV narrower.", "The gap in r²SCAN+U+rVV10 may be too narrow, but a U on Mo or W can also open a gap in a crystal that is really a metal."]}, "run_times": {"this_property": ["HSE06 single point with band energies (16 atoms, 32 k-points, bands at 1 k-point, spin-polarised): 37 s on 16 vCPUs (AMD EPYC).", "PBEsol+U single point (16 atoms, 12 k-points, spin-polarised): 26 s on 4 vCPUs (Intel Xeon).", "HSE06 single point (16 atoms, 32 k-points, spin-polarised): 34 s on 16 vCPUs (AMD EPYC).", "Together these used 21 vCPU-minutes."]}}